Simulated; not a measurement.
{"formula": "MgCdIn4S8", "space_group": "R3m", "property": "spin–orbit splittings at the band edges", "method": {"name": "r²SCAN with spin–orbit coupling", "program": "dft", "known_error": "In our tests on 11 semiconductors with no atom heavier than tellurium, r²SCAN's split-off energies were typically 5% under the measured ones (in Carrier and Wei, arXiv:cond-mat/0403409), while its gaps are usually too narrow, and its spin splittings have had only one test against measurement (Sakano et al., arXiv:1205.3005)."}, "notes": ["The bands, and so the gap, were made self-consistent with spin–orbit coupling, with no atom moved.", "Coordinates of k are in the reciprocal axes of the conventional cell.", "The remaining notes are on the crystal's structure and ground state.", "The gap in r²SCAN is typically 20 to 30% too narrow, by our tests."], "structure": {"cell": {"a": 7.692, "c": 18.664}, "sites": [["Mg", "3a", 0, 0, 0], ["Cd", "3a", 0, 0, 0.3787], ["In", "3a", 0, 0, 0.6176], ["In", "9b", 0.1711, 0.8289, 0.8295], ["S", "3a", 0, 0, 0.2412], ["S", "3a", 0, 0, 0.7536], ["S", "9b", 0.1528, 0.8472, 0.0829], ["S", "9b", 0.1797, 0.8203, 0.5783]], "relaxed_in": "r²SCAN", "starting_structure": "a calculated one from the Alexandria database"}, "values": {"r²SCAN_gap_without_the_coupling_eV": 1.25, "r²SCAN_gap_with_the_coupling_eV": 1.25, "valence_top_at": "near k = (0.25, 0, 1.13)", "conduction_bottom_at": "Γ", "valence_spin_splitting_meV": 4, "conduction_spin_splitting_meV": 0, "conduction_spin_splitting_coefficient_α_eV_Å": "under 0.05"}, "ground_state": {"method": "r²SCAN", "program": "dft", "energy_above_hull_meV_per_atom": 10, "magnetic_order": "none"}, "notes_on_the_results": {"notes": ["Without the coupling, neither edge is a threefold level that lies clear of the other bands, so no split-off energy is given.", "Spins at the valence edge: the band's two branches lie 3.7 meV apart. The edge is a valley away from the k-points at which time reversal makes them meet, so it has no linear coefficient.", "Spins at the conduction edge: the band's two branches lie within 1 meV of each other. Near Γ they have no splitting that is linear in k, or one with a coefficient under 0.05 eV Å. The fit gives about 0.026, which is too small to be resolved here."]}, "run_times": {"this_property": ["r²SCAN+SOC single point with band energies (14 atoms, 3×3×3 k-mesh, with a search for the band edges over many further k-points): 18 s on 16 vCPUs (AMD EPYC)."]}}